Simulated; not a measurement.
{"series": "H on the dangling bonds in a stack of amorphous HfO₂ on monolayer WS₂", "what_changes": "the site", "about": "These values are gathered from the members' own records, and the series may have further members that aren't given here. A pair of members is compared in the methods that have both. The methods disagree on it if two put it in opposite orders, each by more than any stated margin, and it's otherwise too close to tell if one is within that margin. Signs are counted likewise. A percentage is null where the mean size is within the margin. Agreement between methods doesn't show that they're right.", "quantities": [{"quantity": "the binding energy against the free atoms or radicals, in eV, with the Fermi level at mid-gap in monolayer WS₂", "methods_and_checks": ["Plane-wave PAW DFT, with waves that fade out about a cutoff of 510 eV and end at 561, the one k-point (¼, ¼, ¼) and 0.01 eV of Gaussian smearing. The meta-GGA r²SCAN and the screened hybrid HSE06 each relaxed all the atoms, at a fixed lattice. In this stack r²SCAN has rVV10 and HSE06 has D3(BJ), and the others have no dispersion. In the model that corrects for periodic images, the sheet has its bulk crystal's permittivities over one layer's spacing, and a further 0.6 Å of vacuum, with smoothed edges, parts it from the insulator on each side. That width was fitted to the far atoms' potentials in 58 charged states of such stacks with glasses, and in five with h-BN. The learned potential PET-MAD proposed the forms. Each defect is in its lowest held charge, and a group such as OH is whole unless a note says otherwise. A layer's band edges are calculated apart, in the same functional on a k-mesh, and lined up by the potential at its inner atoms. They are the bulk material's, and lack a thin layer's confinement, though a monolayer's are those of the lone sheet. A crystal's have r²SCAN's shift from spin–orbit coupling, which nothing else has, and a glass's lie in the tails of its bands. Against 10 measured activation energies of H₂'s reaction with dangling bonds and of the H's loss, with zero-point terms, HSE06 was 0.35 eV off on average (16% of their size). That missed our marks, but beat predicting no change between like cases. The others' mean misses were: HISS 0.36 eV (17%), r²SCAN 0.39 eV (18%). At the Si and Ge of a channel, its barriers counted from H₂ in the gas were on average 0.33 eV too low (21%), and its energies to free an H atom 0.48 eV too high (18%). Some of the measured barriers count from H₂ dissolved in the oxide, which could move that first error by 0.1 eV (6%) either way. Those are all in Si, SiGe, SiC or SiO₂, and no other material's, passivant's or step's energy was checked. r²SCAN's anharmonic X–H stretches were on average 2.6% from 12 measured ones, some of them on free surfaces. That failed our check, as it did no better between like cases than predicting no change. Against 10 measured levels of dangling bonds at Si and SiC under SiO₂, HSE06 was 0.58 eV off on average (28% of the gap). That failed our check, as it did no better between like cases than predicting no change. On Si its +1/0 levels were on average 0.31 eV too low (28%), and its 0/−1 levels 0.13 eV too high (12%). On SiC those of a C adatom over a second-layer C, which may not be the measured centre, were 2.01 eV too high (62%). Against 46 measured levels of main-group defects in bulk crystals, placed in the middle of such stacks' channels, HSE06 gave a value for 43, and was 0.13 eV off on average (7% of the gap). That missed our marks, but beat predicting no change between like cases. Against 24 measured levels of transition metals placed likewise, HSE06 was 0.18 eV off on average (13% of the gap). That passed our check. Against 9 measured levels in insulators, which are less surely assigned, HSE06 gave a value for 7, and was 0.54 eV off on average (8% of the insulator's calculated gap), mostly too low. That missed our marks, but beat predicting no change between like cases. Against 36 measured valence offsets at insulators, HSE06 was 0.73 eV off on average (36% of their size), mostly too low. That missed our marks, but beat predicting no change between like cases. HSE06's isotropic hyperfine couplings were a median of 22% from 9 measured ones. That missed our marks, but beat predicting no change between like cases."], "members": [{"member": "a dangling bond on O, backed by one Hf, at H194, 2.0 Å into the amorphous HfO₂ from interface 1, monolayer WS₂ under amorphous HfO₂", "note": "At mid-gap HSE06 has the charge −1 when bare, and 0 with the passivant.", "HSE06": 4.69, "HISS": 4.79, "r²SCAN": 4.41}, {"member": "a dangling bond on O, backed by three Hf, at H191, 1.9 Å into the amorphous HfO₂ from interface 1, monolayer WS₂ under amorphous HfO₂", "note": "At mid-gap HSE06 has the charge −1 when bare, and 0 with the passivant.", "HSE06": 3.58, "HISS": 3.59, "r²SCAN": 3.37}, {"member": "a dangling bond on O, backed by three Hf, at H196, 1.5 Å into the amorphous HfO₂ from interface 2, monolayer WS₂ over amorphous HfO₂", "note": "At mid-gap HSE06 has the charge −1 when bare, and 0 with the passivant. Bare: In HSE06's charge +1 every held start rebonded, so that the defect left the site at which it was made, or spread into the glass. A level to a charge that stayed includes that rearrangement, which needn't be undone when the carrier returns.", "HSE06": 3.9, "HISS": 3.96, "r²SCAN": 3.71}, {"member": "a dangling bond on O, backed by two Hf, at H192, 1.2 Å into the amorphous HfO₂ from interface 1, monolayer WS₂ under amorphous HfO₂", "note": "At mid-gap HSE06 has the charge −1 when bare, and 0 with the passivant.", "HSE06": 4.11, "HISS": 4.19, "r²SCAN": 3.92}, {"member": "a dangling bond on O, backed by two Hf, at H193, 1.2 Å into the amorphous HfO₂ from interface 1, monolayer WS₂ under amorphous HfO₂", "note": "At mid-gap HSE06 has the charge −1 when bare, and 0 with the passivant.", "HSE06": 3.86, "HISS": 3.97, "r²SCAN": 3.66}, {"member": "a dangling bond on O, backed by two Hf, at H195, 1.2 Å into the amorphous HfO₂ from interface 2, monolayer WS₂ over amorphous HfO₂", "note": "At mid-gap HSE06 has the charge −1 when bare, and 0 with the passivant. Bare: In HSE06's charge +1 every held start rebonded, so that the defect left the site at which it was made, or spread into the glass. A level to a charge that stayed includes that rearrangement, which needn't be undone when the carrier returns.", "HSE06": 3.89, "HISS": 3.98, "r²SCAN": 3.69}, {"member": "a dangling bond on O, backed by two Hf, at H197, 1.5 Å into the amorphous HfO₂ from interface 2, monolayer WS₂ over amorphous HfO₂", "note": "At mid-gap HSE06 has the charge −1 when bare, and 0 with the passivant.", "HSE06": 4.13, "HISS": 4.23, "r²SCAN": 3.94}, {"member": "a dangling bond on O, backed by two Hf, at H198, 1.4 Å into the amorphous HfO₂ from interface 2, monolayer WS₂ over amorphous HfO₂", "note": "At mid-gap HSE06 has the charge −1 when bare, and 0 with the passivant.", "HSE06": 4.28, "HISS": 4.39, "r²SCAN": 4.1}], "agreement": {"margin": 0.05, "all methods": {"on_each_member's_sign": {"agree": 8, "disagree": 0}, "on_each_pair's_order": {"agree": 24, "disagree": 0, "too_close_to_tell": 4}}, "HISS against HSE06": {"on_each_member's_sign": {"agree": 8, "disagree": 0}, "on_each_pair's_order": {"agree": 24, "disagree": 0, "too_close_to_tell": 4}, "mean_difference": 0.0825, "mean_absolute_difference_as_percent_of_the_mean_size": 2.0, "mean_absolute_difference_in_changes_between_members_as_percent_of_their_mean_size": 9.4}, "r²SCAN against HSE06": {"on_each_member's_sign": {"agree": 8, "disagree": 0}, "on_each_pair's_order": {"agree": 24, "disagree": 0, "too_close_to_tell": 4}, "mean_difference": -0.205, "mean_absolute_difference_as_percent_of_the_mean_size": 5.1, "mean_absolute_difference_in_changes_between_members_as_percent_of_their_mean_size": 7.8}}}, {"quantity": "the energy that passivation takes up, in eV, with atoms exchanged with their elements and the Fermi level at mid-gap in monolayer WS₂", "methods_and_checks": ["Plane-wave PAW DFT, with waves that fade out about a cutoff of 510 eV and end at 561, the one k-point (¼, ¼, ¼) and 0.01 eV of Gaussian smearing. The meta-GGA r²SCAN and the screened hybrid HSE06 each relaxed all the atoms, at a fixed lattice. In this stack r²SCAN has rVV10 and HSE06 has D3(BJ), and the others have no dispersion. In the model that corrects for periodic images, the sheet has its bulk crystal's permittivities over one layer's spacing, and a further 0.6 Å of vacuum, with smoothed edges, parts it from the insulator on each side. That width was fitted to the far atoms' potentials in 58 charged states of such stacks with glasses, and in five with h-BN. The learned potential PET-MAD proposed the forms. Each defect is in its lowest held charge, and a group such as OH is whole unless a note says otherwise. A layer's band edges are calculated apart, in the same functional on a k-mesh, and lined up by the potential at its inner atoms. They are the bulk material's, and lack a thin layer's confinement, though a monolayer's are those of the lone sheet. A crystal's have r²SCAN's shift from spin–orbit coupling, which nothing else has, and a glass's lie in the tails of its bands. Against 10 measured activation energies of H₂'s reaction with dangling bonds and of the H's loss, with zero-point terms, HSE06 was 0.35 eV off on average (16% of their size). That missed our marks, but beat predicting no change between like cases. The others' mean misses were: HISS 0.36 eV (17%), r²SCAN 0.39 eV (18%). At the Si and Ge of a channel, its barriers counted from H₂ in the gas were on average 0.33 eV too low (21%), and its energies to free an H atom 0.48 eV too high (18%). Some of the measured barriers count from H₂ dissolved in the oxide, which could move that first error by 0.1 eV (6%) either way. Those are all in Si, SiGe, SiC or SiO₂, and no other material's, passivant's or step's energy was checked. r²SCAN's anharmonic X–H stretches were on average 2.6% from 12 measured ones, some of them on free surfaces. That failed our check, as it did no better between like cases than predicting no change. Against 10 measured levels of dangling bonds at Si and SiC under SiO₂, HSE06 was 0.58 eV off on average (28% of the gap). That failed our check, as it did no better between like cases than predicting no change. On Si its +1/0 levels were on average 0.31 eV too low (28%), and its 0/−1 levels 0.13 eV too high (12%). On SiC those of a C adatom over a second-layer C, which may not be the measured centre, were 2.01 eV too high (62%). Against 46 measured levels of main-group defects in bulk crystals, placed in the middle of such stacks' channels, HSE06 gave a value for 43, and was 0.13 eV off on average (7% of the gap). That missed our marks, but beat predicting no change between like cases. Against 24 measured levels of transition metals placed likewise, HSE06 was 0.18 eV off on average (13% of the gap). That passed our check. Against 9 measured levels in insulators, which are less surely assigned, HSE06 gave a value for 7, and was 0.54 eV off on average (8% of the insulator's calculated gap), mostly too low. That missed our marks, but beat predicting no change between like cases. Against 36 measured valence offsets at insulators, HSE06 was 0.73 eV off on average (36% of their size), mostly too low. That missed our marks, but beat predicting no change between like cases. HSE06's isotropic hyperfine couplings were a median of 22% from 9 measured ones. That missed our marks, but beat predicting no change between like cases."], "members": [{"member": "a dangling bond on O, backed by one Hf, at H194, 2.0 Å into the amorphous HfO₂ from interface 1, monolayer WS₂ under amorphous HfO₂", "note": "At mid-gap HSE06 has the charge −1 when bare, and 0 with the passivant.", "HSE06": -2.43, "HISS": -2.53, "r²SCAN": -2.07}, {"member": "a dangling bond on O, backed by three Hf, at H191, 1.9 Å into the amorphous HfO₂ from interface 1, monolayer WS₂ under amorphous HfO₂", "note": "At mid-gap HSE06 has the charge −1 when bare, and 0 with the passivant.", "HSE06": -1.31, "HISS": -1.33, "r²SCAN": -1.03}, {"member": "a dangling bond on O, backed by three Hf, at H196, 1.5 Å into the amorphous HfO₂ from interface 2, monolayer WS₂ over amorphous HfO₂", "note": "At mid-gap HSE06 has the charge −1 when bare, and 0 with the passivant. Bare: In HSE06's charge +1 every held start rebonded, so that the defect left the site at which it was made, or spread into the glass. A level to a charge that stayed includes that rearrangement, which needn't be undone when the carrier returns.", "HSE06": -1.63, "HISS": -1.7, "r²SCAN": -1.38}, {"member": "a dangling bond on O, backed by two Hf, at H192, 1.2 Å into the amorphous HfO₂ from interface 1, monolayer WS₂ under amorphous HfO₂", "note": "At mid-gap HSE06 has the charge −1 when bare, and 0 with the passivant.", "HSE06": -1.84, "HISS": -1.93, "r²SCAN": -1.58}, {"member": "a dangling bond on O, backed by two Hf, at H193, 1.2 Å into the amorphous HfO₂ from interface 1, monolayer WS₂ under amorphous HfO₂", "note": "At mid-gap HSE06 has the charge −1 when bare, and 0 with the passivant.", "HSE06": -1.59, "HISS": -1.7, "r²SCAN": -1.32}, {"member": "a dangling bond on O, backed by two Hf, at H195, 1.2 Å into the amorphous HfO₂ from interface 2, monolayer WS₂ over amorphous HfO₂", "note": "At mid-gap HSE06 has the charge −1 when bare, and 0 with the passivant. Bare: In HSE06's charge +1 every held start rebonded, so that the defect left the site at which it was made, or spread into the glass. A level to a charge that stayed includes that rearrangement, which needn't be undone when the carrier returns.", "HSE06": -1.62, "HISS": -1.72, "r²SCAN": -1.35}, {"member": "a dangling bond on O, backed by two Hf, at H197, 1.5 Å into the amorphous HfO₂ from interface 2, monolayer WS₂ over amorphous HfO₂", "note": "At mid-gap HSE06 has the charge −1 when bare, and 0 with the passivant.", "HSE06": -1.86, "HISS": -1.97, "r²SCAN": -1.61}, {"member": "a dangling bond on O, backed by two Hf, at H198, 1.4 Å into the amorphous HfO₂ from interface 2, monolayer WS₂ over amorphous HfO₂", "note": "At mid-gap HSE06 has the charge −1 when bare, and 0 with the passivant.", "HSE06": -2.02, "HISS": -2.13, "r²SCAN": -1.77}], "agreement": {"margin": 0.05, "all methods": {"on_each_member's_sign": {"agree": 8, "disagree": 0}, "on_each_pair's_order": {"agree": 24, "disagree": 0, "too_close_to_tell": 4}}, "HISS against HSE06": {"on_each_member's_sign": {"agree": 8, "disagree": 0}, "on_each_pair's_order": {"agree": 24, "disagree": 0, "too_close_to_tell": 4}, "mean_difference": -0.0887, "mean_absolute_difference_as_percent_of_the_mean_size": 5.0, "mean_absolute_difference_in_changes_between_members_as_percent_of_their_mean_size": 8.2}, "r²SCAN against HSE06": {"on_each_member's_sign": {"agree": 8, "disagree": 0}, "on_each_pair's_order": {"agree": 24, "disagree": 0, "too_close_to_tell": 4}, "mean_difference": 0.274, "mean_absolute_difference_as_percent_of_the_mean_size": 15.3, "mean_absolute_difference_in_changes_between_members_as_percent_of_their_mean_size": 9.1}}}]}